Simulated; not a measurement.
{"formula": "SrRh4As2", "space_group": "P4_2/mnm", "property": "electron–phonon coupling and superconductivity", "method": {"name": "Harmonic phonons and their coupling to the electrons by linear response in r²SCAN, without spin–orbit coupling, and then the isotropic Eliashberg equations, with an assumed μ* of 0.13, the conventional value (arXiv:cond-mat/9604124), which we take at the phonons' root mean square energy", "program": "dft", "known_error": "In our tests on 39 superconductors it gave 0.3 to 5.5 times the measured transition temperature, and typically 1.3 times, on 20 its λ was typically 1.5 times the value inferred from experiment, and a few metals that hardly superconduct, or don't, got transitions of up to 12 K."}, "notes": ["The mesh of phonons stands for a supercell 11 Å wide. The electrons' smearing of 0.4 eV, with which the phonons were calculated, can hide a weak charge-density wave. For the sums over the Fermi surface, the phonons and their coupling were interpolated onto a much denser mesh.", "A transition temperature of zero means that none was found down to 0.1 K."], "caution": "Some of these results are doubtful; see the notes after them.", "structure": {"cell": {"a": 7.83, "c": 3.824}, "sites": [["Sr", "2a", 0, 0, 0], ["Rh", "8i", 0.1615, 0.5767, 0], ["As", "4f", 0.2711, 0.2711, 0]], "relaxed_in": "r²SCAN", "starting_structure": "a calculated one from the Alexandria database"}, "values": {"electron_phonon_coupling_lambda": 0.34, "lambda_by_the_element_that_moves": {"Sr": 0.04, "Rh": 0.22, "As": 0.07}, "three_lowest_branches_share_of_lambda_percent": 9, "most_strongly_coupled_share_of_the_zone_that_gives_half_of_lambda_percent": 45, "superconducting_temperature_K": 0.0, "superconducting_temperature_at_other_mu_star_K": {"0.10": 0.25, "0.16": 0}, "superconducting_temperature_anisotropic_K": 0.0, "sommerfeld_coefficient_with_phonon_enhancement_mJ_per_K2_per_mol_of_formula_units": 12, "states_of_both_spins_at_fermi_level_per_eV_per_atom": 0.52, "plasma_energy_eV": 3.9, "root_mean_square_fermi_speed_1e6_m_per_s": 0.43, "coupling_weighted_logarithmic_mean_phonon_energy_meV": 16, "coupling_weighted_root_mean_square_phonon_energy_meV": 18, "lambda_times_mean_square_phonon_energy_meV2": 110, "phonon_energy_below_which_half_of_lambda_lies_meV": 17, "highest_phonon_energy_meV": 30}, "ground_state": {"method": "r²SCAN", "program": "dft", "energy_above_hull_meV_per_atom": 18, "magnetic_order": "none"}, "notes_on_the_results": {"notes": ["The density of states is averaged over much less than 0.1 eV, and a mean over that range differs from it.", "With an eighth of the points on the mesh for the Fermi surface, λ comes out within 1%. The full mesh's density of states is within 3% of the converged one. The phonons' own mesh wasn't refined. At q = (0, 0, 0.5), q = (0.5, 0, 0), q = (0.5, 0, 0.5) and q = (0.5, 0.5, 0.5) in the reciprocal axes of the cell that is given, where a distortion would double the primitive cell, the phonons are merely interpolated, so an instability there could be missed."]}, "run_times": {"this_property": ["r²SCAN single point, 2 runs (14 atoms): 15 s (54 k-points) and 34 s (400 k-points) on 4 vCPUs (Intel Xeon).", "r²SCAN relaxation (14 atoms, 160 k-points, 3 steps): 7 s on 16 vCPUs (Intel Xeon).", "r²SCAN DFPT electron–phonon coupling with its ground state, Boltzmann resistivity and Eliashberg equations (14 atoms, 162 k-points, 6-point q-mesh, 3,072-point fine k- and q-mesh): 42 min on 60 vCPUs (Intel Xeon).", "Together these used 42 vCPU-hours."]}}